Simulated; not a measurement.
{"formula": "AgAlSnTe4", "space_group": "I-4", "property": "Seebeck coefficient against doping and temperature", "of": {"carriers": "holes"}, "method": {"name": "Boltzmann equation at a constant relaxation time, on HSE06's bands with spin–orbit coupling, as our own script fitted them to its levels and r²SCAN's", "program": "The DFT code and BoltzTraP2 26.3.1", "known_error": "In our tests on 16 doped crystals with gaps under 1 eV in r²SCAN, it missed 66 measured coefficients by 20 μV/K in the median, and nine in ten by under 70."}, "notes": ["BoltzTraP2 interpolated the bands from 143 k-points that symmetry leaves distinct, and misses further points near the edges by about 1 meV.", "Each mass is that of one parabolic band with as many holes and the same conductivity or Seebeck coefficient.", "The values without an axis are for grains of all orientations side by side.", "While one sign of carrier conducts, the coefficient depends on how the relaxation time changes with energy, and not on its length. The second set of values has scattering in proportion to the density of states, which in doped crystals missed measurements by more, nearly always falling short, and sometimes had the wrong sign.", "Doping only moves the Fermi level in the static crystal's bands, which is crude at 10²¹ per cm³. Phonon drag and polarons are left out, and whether the crystal can be so doped or so heated isn't calculated.", "The remaining notes are on the crystal's structure and ground state.", "r²SCAN+rVV10 puts Cu's and Ag's filled d levels too high, so such a compound's gap is typically 0.6 to 1.1 eV too narrow, and can close.", "With spin–orbit coupling a gap in r²SCAN+rVV10 is usually too narrow, so it needn't be nearer the real one than the gap without."], "caution": "Some of these results are doubtful; see the notes after them.", "structure": {"cell": {"a": 6.252, "c": 11.812}, "sites": [["Ag", "2a", 0, 0, 0], ["Al", "2c", 0, 0.5, 0.25], ["Sn", "2b", 0, 0, 0.5], ["Te", "8g", 0.2382, 0.2608, 0.6424]], "relaxed_in": "r²SCAN+rVV10", "starting_structure": "a calculated one, made by putting other elements into a structure from the Materials Project or the Crystallography Open Database and relaxing it with the learned potential PET-OMat"}, "values": {"net_doping_per_cm3": [1e+18, 1e+19, 1e+20, 1e+21], "seebeck_coefficient_microvolt_per_K": {"300 K": [332, 162, 83, 46], "600 K": [488, 301, 168, 85], "900 K": [581, 406, 239, 114]}, "seebeck_coefficient_with_scattering_by_density_of_states_microvolt_per_K": {"300 K": [252, 79, 2, 12], "600 K": [366, 176, 39, 17], "900 K": [432, 256, 91, 23]}, "seebeck_coefficient_by_axis_microvolt_per_K": {"a": {"300 K": [327, 156, 80, 45], "600 K": [479, 293, 163, 82], "900 K": [576, 397, 232, 108]}, "c": {"300 K": [352, 183, 93, 49], "600 K": [514, 326, 183, 92], "900 K": [594, 429, 256, 126]}}, "conductivity_over_relaxation_time_1e18_per_ohm_m_s": {"300 K": [0.083, 0.72, 4.3, 30], "600 K": [0.054, 0.51, 3.9, 29], "900 K": [0.041, 0.39, 3.5, 26]}, "conductivity_over_relaxation_time_by_axis_1e18_per_ohm_m_s": {"a": {"300 K": [0.1, 0.84, 4.6, 32], "600 K": [0.061, 0.57, 4.2, 30], "900 K": [0.044, 0.43, 3.7, 27]}, "c": {"300 K": [0.05, 0.46, 3.5, 28], "600 K": [0.039, 0.38, 3.3, 27], "900 K": [0.034, 0.33, 3.1, 25]}}, "undoped_seebeck_coefficient_microvolt_per_K": {"600 K": -49, "900 K": -68}, "undoped_seebeck_coefficient_with_scattering_by_density_of_states_microvolt_per_K": {"600 K": 19, "900 K": -124}, "undoped_seebeck_coefficient_by_axis_microvolt_per_K": {"a": {"600 K": 98, "900 K": 20}, "c": {"600 K": -329, "900 K": -222}}, "undoped_conductivity_over_relaxation_time_1e18_per_ohm_m_s": {"600 K": 0.00021, "900 K": 0.009}, "undoped_conductivity_over_relaxation_time_by_axis_1e18_per_ohm_m_s": {"a": {"600 K": 0.0002, "900 K": 0.0086}, "c": {"600 K": 0.00021, "900 K": 0.0098}}, "undoped_carriers_of_each_sign_per_cm3": {"600 K": 1800000000000000.0, "900 K": 9.8e+16}, "fermi_level_below_the_valence_band_top_eV": {"300 K": [-0.03, 0.04, 0.16, 0.39], "600 K": [-0.15, -0.03, 0.13, 0.37], "900 K": [-0.31, -0.13, 0.07, 0.34]}, "conductivity_mass_in_electron_masses": {"300 K": [0.34, 0.39, 0.66, 0.93], "600 K": [0.52, 0.55, 0.72, 0.98], "900 K": [0.7, 0.72, 0.81, 1.1]}, "seebeck_mass_in_electron_masses": {"300 K": [0.28, 0.32, 0.63, 1.6], "600 K": [0.48, 0.51, 0.78, 1.5], "900 K": [0.76, 0.78, 0.96, 1.4]}, "highest_power_factor_over_relaxation_time_1e10_W_per_m_K2_s": {"300 K": 6.6, "600 K": 21, "900 K": 34}, "doping_at_that_power_factor_per_cm3": {"300 K": 9e+20, "600 K": 9e+20, "900 K": 8e+20}, "seebeck_coefficient_at_that_power_factor_microvolt_per_K": {"300 K": 49, "600 K": 91, "900 K": 126}, "with_a_coefficient_of_at_least_100_microvolt_per_K": {"highest_power_factor_over_relaxation_time_1e10_W_per_m_K2_s": {"300 K": 2.3, "600 K": 21}, "doping_at_that_power_factor_per_cm3": {"300 K": 4e+19, "600 K": 7e+20}, "seebeck_coefficient_at_that_power_factor_microvolt_per_K": {"300 K": 100, "600 K": 100}}, "gap_of_these_bands_eV": 0.96}, "ground_state": {"method": "r²SCAN+rVV10", "program": "dft", "energy_above_hull_meV_per_atom": 8, "magnetic_order": "none"}, "notes_on_the_results": {"notes": ["The bands are r²SCAN's, corrected by a fit to HSE06's own levels at 44 k-points. Near the edges the fit misses a point that is left out of it by about 2 meV, on average.", "The bands have a gap of 0.96 eV, against a gap of 0.58 eV in r²SCAN with spin–orbit coupling. HSE06 was made self-consistent on a thin k-mesh, which can widen a narrow gap by about 0.05 eV.", "Within 0.3 eV of their top, the valence bands have maxima at Γ (one valley) and at Γ (one valley, 0.24 eV lower).", "The undoped crystal's own electrons and holes change the coefficient by 10 μV/K or more up to 10¹⁸ per cm³ at 900 K, and the second set's often at heavier doping and lower temperature too. Those values hang on the gap, and on giving electrons and holes the same relaxation time.", "The undoped values hang on the gap, and the coefficient above all on the assumption that electrons and holes have the same relaxation time. At 600 K the two sets disagree even in its sign, so the bands alone don't settle it. At 600 and 900 K they hold only for a perfect crystal, since a real one's defects can outnumber so few carriers. At 300 K the gap is too wide for the sums to give them.", "The highest power factor is sought among the dopings of 10¹⁷ to 10²¹ per cm³ that give the coefficient the carriers' own sign, and leave the Fermi level within 0.5 eV of the gap. At 300 and 600 K its coefficient is under 100 μV/K in size, so the carriers' own conduction of heat would leave a poor thermoelectric."]}, "run_times": {"this_property": ["r²SCAN single point, 2 runs (7 atoms): 6 s (36 k-points) and 10 s (200 k-points) on 4 vCPUs.", "r²SCAN single point with band energies, 2 runs (7 atoms, 5×5×5 k-mesh): 6 s (bands at 6 k-points) and 19 s (bands at 87 k-points) on 4 vCPUs (AMD EPYC).", "r²SCAN+SOC single point with band energies, 4 runs (7 atoms, 75 k-points): from 8 s (bands at 5 k-points) to 24 s (bands at 106 k-points) on 16 vCPUs (AMD EPYC), summing to 64 s.", "r²SCAN+SOC single point with band energies (7 atoms, 75 k-points, bands at 3 k-points): 28 s on 4 vCPUs (AMD EPYC).", "Gaussian-process model of a hybrid's correction to the bands, 3 runs: 1 to 2 s each on 4 vCPUs (AMD EPYC), summing to 5 s.", "HSE06+SOC single point with band energies, 2 runs (7 atoms, 16 k-points, light settings): 2.2 min (bands at 22 k-points) and 2.6 min (bands at 17 k-points) on 16 vCPUs (AMD EPYC).", "BoltzTraP2, band interpolation and Boltzmann transport (7 atoms, 8 bands, 143 irreducible k-points): 12 s on 4 vCPUs (AMD EPYC).", "BoltzTraP2, band interpolation and search for valleys (7 atoms, 8 bands, 143 irreducible k-points): 9 s on 4 vCPUs (AMD EPYC).", "Together these used 1.7 vCPU-hours."]}}